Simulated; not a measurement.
{"formula": "NdOF", "space_group": "Pnma", "property": "refractive index and optical absorption", "method": {"name": "r²SCAN by independent particles, moved to HSE06's gap, without excitons, local fields, phonons or spin–orbit coupling", "program": "our DFT code"}, "notes": ["The 4f electrons of Nd are held in the core, so every transition from or to them is missing, and the real crystal can absorb light below these onsets.", "The onsets share the error of HSE06's gap. In our tests on 19 crystals other than halides to which it gave over 6 eV, HSE06 missed the measured gap, mostly an edge of absorption, by 0.65 eV on average, and was usually too narrow.", "Coordinates of k are in the reciprocal axes of the conventional cell.", "The remaining notes are on the crystal's structure and ground state.", "Nd is calculated as trivalent, with its 4f electrons held in the core, so their moment and levels are left out. Its PAW file is pslibrary's, regenerated with an added f projector that was set by agreement with VASP.", "The gap in r²SCAN is usually too narrow, but the 4f levels that are left out, above all Pr's and Tb's, can really lie inside a wide gap, and make the real one narrower still."], "values": {"refractive_index_at_long_wavelengths": 1.86, "electronic_permittivity": 3.47, "refractive_index_at_589_nm": 1.89, "refractive_index_at_589_nm_by_polarisation": {"along a": 1.89, "along b": 1.88, "along c": 1.89}, "birefringence_at_long_wavelengths": 0.008, "birefringence_at_589_nm": 0.008, "abbe_number": 54, "onset_of_direct_absorption_at_1_per_μm_eV": 6.79, "onset_above_band_gap_eV": 0.28, "onset_of_direct_absorption_at_10_per_μm_eV": 7.05, "direct_absorption_at_589_nm_per_μm": 0, "efficiency_of_an_ideal_solar_cell_0.5_μm_thick_by_direct_absorption_percent": 0.0}, "measured": ["Measured on NdOF (phase not stated): refractive index 1.82 (at 589 nm)."], "structure": {"cell": {"a": 6.26, "b": 3.821, "c": 6.973}, "sites": [["Nd", "4c", 0.2237, 0.25, 0.1005], ["O", "4c", 0.3498, 0.25, 0.4196], ["F", "4c", 0.4783, 0.25, 0.8363]], "relaxed_in": "r²SCAN", "starting_structure": "a calculated one from the Open Quantum Materials Database"}, "ground_state": {"method": "r²SCAN", "program": "our DFT code", "energy_above_hull_meV_per_atom": 31, "magnetic_order_without_4f_moments": "none"}, "notes_on_the_results": {"notes": ["Every transition is moved up by 1.04 eV, which makes the least direct gap 6.63 eV, as in HSE06. The band gap in HSE06 is 6.51 eV, and without phonons nothing is absorbed between the two.", "The transition across r²SCAN's least direct gap, at a point near k = (0, 0.29, 0), is weak: its Kane energy 2|p|²/m is 0.08 eV, as a mean over polarisations (0.00 along a, 0.00 along b and 0.23 along c). The first transition at that point whose mean Kane energy is 1 eV or more lies 0.95 eV higher.", "Some polarisation reaches 1 per μm at 6.76 eV, and at 7.04 eV all of them do, a spread of 0.28 eV. By axis, it is first reached at 6.76 eV along a, 7.04 eV along b and 6.94 eV along c.", "Up to 14 eV, the mean ε₂, smoothed by 0.1 eV, has a peak of 8.2 at 10.7 eV.", "The remaining notes are on the crystal's structure and ground state.", "The crystal lies 31 meV per atom above another structure of this formula, a measured one (COD 1531113) in space group R-3m."], "on_the_method": {"known_error": "We have no test with 4f electrons held in the core, and in our tests on 54 other crystals with direct gaps over 1.2 eV, it missed the refractive index measured below the gap by 3% on average."}}, "run_times": {"this_property": ["Our DFT code, HSE06 single point with band energies (12 atoms, 45 k-points, bands at 7 k-points): 1.8 min on 16 vCPUs (AMD EPYC).", "Our DFT code, r²SCAN single point with independent-particle optics, 2 runs (12 atoms, 108 k-points): 12 s (1 k-point for the optics, 46 empty bands) and 2.2 min (59 empty bands, k·p interpolation between the k-points) on 4 vCPUs (AMD EPYC).", "Together these used 38 vCPU-minutes."]}}